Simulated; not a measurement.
{"formula": "BaCaSi", "space_group": "Pnma", "property": "surface energy and band edges", "of": {"face": "(1 0 0)", "termination": "Ba, with Ca at 0.98 Å beneath it as cut"}, "method": {"name": "r²SCAN on a slab, with HSE06 for the band edges that are marked so", "program": "dft", "known_error": "In our tests on ten faces, ionisation energies were on average 0.4 eV off in HSE06 and 0.8 in r²SCAN, and up to 1.1 and 1.7 too low (MgO), and seven faces' affinities 0.3 and 0.4 eV off on average, and up to 0.9 and 1.2; the surface energy is untested."}, "notes": ["The slab is bare and stoichiometric. A learned potential (PET-OMat) chose its cut and starting positions, from which r²SCAN relaxed it, with its middle held. A reconstruction may have been missed."], "caution": "The crystal's structure or ground state is in some doubt; see the notes after the results.", "structure": {"cell": {"a": 8.571, "b": 5.077, "c": 9.121}, "sites": [["Ba", "4c", 0.0272, 0.25, 0.1768], ["Ca", "4c", 0.1418, 0.25, 0.5755], ["Si", "4c", 0.2825, 0.25, 0.893]], "relaxed_in": "r²SCAN", "starting_structure": "a calculated one from the Materials Project", "slab": {"atoms": 36, "thickness_A": 25.7, "surface_cell": {"a": 5.08, "b": 9.12, "gamma": 90.0}}}, "values": {"surface_energy_J_per_m2": 0.58, "ionisation_energy_eV": 1.96, "electron_affinity_eV": 1.52, "ionisation_energy_hse06_eV": 2.11, "electron_affinity_hse06_eV": 1.45, "gap_at_face_eV": 0.44, "tensile_surface_stress_averaged_over_directions_N_per_m": 1.0, "outer_atoms_move_out_from_slab_middle_A": {"Ba": -0.19}}, "ground_state": {"method": "r²SCAN", "program": "dft", "energy_above_hull_meV_per_atom": 0, "magnetic_order": "none"}, "notes_on_the_results": {"notes": ["The cut breaks 8.6 Ba–Si (3.73 Å) and 4.3 Ca–Si (3.09 Å) bonds per nm², besides 13.0 Ba–Ca (3.69 to 4.03 Å), 4.3 Ba–Ba (4.13 Å) and 4.3 Ca–Ca (3.77 Å) contacts, for the two new faces together.", "The remaining notes are on the crystal's structure and ground state.", "In r²SCAN, a gap as narrow as this crystal's is often half the real one, or less."]}, "run_times": {"this_property": ["The learned potential PET-OMat, first guess at the structure, which DFT may not use (12 atoms): 14 s on 4 vCPUs (AMD EPYC).", "The learned potential PET-OMat, screening and relaxations of candidate slabs, 3 runs (at most 128 atoms): from 28 s (1 face) to 5.2 min (14 faces) on 16 vCPUs (AMD EPYC), summing to 6.2 min.", "r²SCAN relaxation in a fixed cell, 6 runs (cell with vacuum): from 22 s (24 atoms, 15 k-points, 5 steps) to 36 s (36 atoms, 15 k-points, 4 steps) on 16 vCPUs (AMD EPYC), summing to 2.8 min.", "r²SCAN single point, 6 runs (cell with vacuum): from 16 s (24 atoms, 18 k-points) to 34 s (36 atoms, 24 k-points) on 16 vCPUs (AMD EPYC), summing to 2.5 min.", "r²SCAN single point, 6 runs: from 17 s (12 atoms, 108 k-points) to 27 s (24 atoms, 8 k-points, cell with vacuum) on 4 vCPUs (AMD EPYC), summing to 2.2 min.", "r²SCAN single point with band energies, 3 runs (36 atoms, cell with vacuum): from 39 s (18 k-points, bands at 18 k-points) to 84 s (24 k-points, bands at 22 k-points) on 16 vCPUs (AMD EPYC), summing to 2.9 min.", "r²SCAN single point with band energies, 2 runs (12 atoms, 54 k-points, bands at 1 k-point): 11 s each on 4 vCPUs (AMD EPYC).", "HSE06 single point with band energies (12 atoms, 54 k-points, bands at 1 k-point): 30 s on 32 vCPUs (Intel Xeon).", "HSE06 single point, 3 runs (24 atoms, 8 k-points, cell with vacuum): 7.2 to 9.4 min each on 16 vCPUs (AMD EPYC), summing to 26 min.", "Together these used 11 vCPU-hours.", "These runs were for 3 cuts of its faces together."]}}